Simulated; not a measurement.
{"formula": "Ca2SiS4", "space_group": "P2_1/m", "property": "refractive index and optical absorption", "method": {"name": "r²SCAN by independent particles, moved to HSE06's gap, without excitons, local fields, phonons or spin–orbit coupling", "program": "dft", "known_error": "In our tests on 54 crystals with direct gaps over 1.2 eV, it missed the refractive index measured below the gap by 3% on average, while Abbe numbers were about a quarter too high, and absorption near the edge was often only half the measured."}, "notes": ["The onsets share the error of HSE06's gap. In our tests on 150 semiconductors to which it gave 1 to 4 eV, HSE06 missed the measured gap by 0.3 eV on average, and was up to about 1 eV too narrow in ionic ones.", "Coordinates of k are in the reciprocal axes of the conventional cell.", "The remaining notes are on the crystal's structure and ground state.", "The gap in r²SCAN is typically 20 to 30% too narrow, by our tests."], "caution": "The crystal's structure or ground state is in some doubt; see the notes after the results.", "values": {"refractive_index_at_long_wavelengths": 2.19, "electronic_permittivity": 4.78, "refractive_index_at_589_nm": 2.26, "refractive_index_at_589_nm_by_polarisation": {"along b": 2.24, "perpendicular to the bc plane": 2.27, "along c": 2.28}, "birefringence_at_long_wavelengths": 0.043, "birefringence_at_589_nm": 0.045, "abbe_number": 22, "onset_of_direct_absorption_at_1_per_μm_eV": 4.38, "onset_above_band_gap_eV": 0.84, "onset_of_direct_absorption_at_10_per_μm_eV": 4.86, "direct_absorption_at_589_nm_per_μm": 0, "efficiency_of_an_ideal_solar_cell_0.5_μm_thick_by_direct_absorption_percent": 0.0}, "structure": {"cell": {"a": 6.439, "b": 6.598, "c": 7.707, "beta": 107.58}, "sites": [["Ca", "2e", 0.2193, 0.25, 0.0523], ["Ca", "2e", 0.2545, 0.25, 0.5642], ["Si", "2e", 0.7631, 0.25, 0.1949], ["S", "2e", 0.5711, 0.25, 0.3737], ["S", "2e", 0.5851, 0.25, 0.917], ["S", "4f", 0.0145, 0.5029, 0.7451]], "relaxed_in": "r²SCAN", "starting_structure": "a calculated one from the Alexandria database"}, "ground_state": {"method": "r²SCAN", "program": "dft", "energy_above_hull_meV_per_atom": 49, "magnetic_order": "none"}, "notes_on_the_results": {"notes": ["Every transition is moved up by 0.66 eV, which makes the least direct gap 3.85 eV, as in HSE06. The band gap in HSE06 is 3.54 eV, and without phonons nothing is absorbed between the two.", "The transition across r²SCAN's least direct gap, at the zone-boundary point k = (0.5, 0, 0), is forbidden or nearly so: its Kane energy 2|p|²/m is under 0.01 eV. The first transition at that point whose mean Kane energy is 1 eV or more lies 0.85 eV higher.", "Direct absorption that is under 1 per μm, but can still matter in a thick piece, begins at the least direct gap of 3.85 eV.", "Some polarisation reaches 1 per μm at 4.28 eV, and at 4.61 eV all of them do, a spread of 0.32 eV. The first polarisation lies along b and the last nearly perpendicular to the bc plane, 90° apart.", "Up to 11 eV, the mean ε₂, smoothed by 0.1 eV, has peaks of 8.6 at 6.9 eV and 7.6 at 8.5 eV.", "The remaining notes are on the crystal's structure and ground state.", "The crystal lies 49 meV per atom above another structure of this formula, one from the Materials Project in space group Pnma."]}, "run_times": {"this_property": ["HSE06 single point with band energies (14 atoms, 30 k-points, bands at 4 k-points): 10 s on 16 vCPUs (Intel Xeon).", "r²SCAN single point with independent-particle optics (14 atoms, 60 k-points, 127 bands, k·p interpolation between the k-points): 2.8 min on 4 vCPUs (Intel Xeon).", "r²SCAN single point with independent-particle optics (14 atoms, 60 k-points, 1 k-point for the optics, 47 empty bands): 47 s on 4 vCPUs (Intel Xeon).", "Together these used 17 vCPU-minutes."]}}